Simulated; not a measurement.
{"formula": "SrBiO2Br", "space_group": "Cmcm", "property": "surface energy and band edges", "of": {"face": "(1 0 1)", "termination": "SrBiO2Br, with SrBiO2Br at 2.03 Å beneath it as cut"}, "method": {"name": "r²SCAN on a slab, with HSE06 for the band edges that are marked so", "program": "dft", "known_error": "In our tests on ten faces, ionisation energies were on average 0.4 eV off in HSE06 and 0.8 in r²SCAN, and up to 1.1 and 1.7 too low (MgO), and seven faces' affinities 0.3 and 0.4 eV off on average, and up to 0.9 and 1.2; the surface energy is untested."}, "notes": ["The band edges are the crystal's own, and leave out the face's states in the gap.", "The cut breaks 7.6 Sr–Br (3.38 to 3.51 Å), 3.8 Bi–O (2.20 Å) and 3.8 Sr–O (2.49 Å) bonds per nm², for the two new faces together.", "The slab is bare and stoichiometric. A learned potential (PET-OMat) chose its cut and starting positions, from which r²SCAN relaxed it, with its middle held. A reconstruction may have been missed.", "The remaining notes are on the crystal's structure and ground state.", "With spin–orbit coupling a gap in r²SCAN is usually too narrow, so it needn't be nearer the real one than the gap without."], "caution": "Some of these results are doubtful; see the notes after them.", "values": {"surface_energy_J_per_m2": 0.76, "ionisation_energy_eV": 5.17, "electron_affinity_eV": 1.51, "ionisation_energy_hse06_eV": 5.59, "electron_affinity_hse06_eV": 1.34, "gap_at_face_eV": 3.18, "empty_surface_states_below_conduction_bottom_eV": 0.49, "tensile_surface_stress_averaged_over_directions_N_per_m": 0.2, "outer_atoms_move_out_from_slab_middle_A": {"O": 0.04, "Sr": -0.03, "Bi": -0.12, "Br": -0.34}}, "structure": {"cell": {"a": 5.8, "b": 12.925, "c": 5.674}, "sites": [["Sr", "4c", 0, 0.1029, 0.25], ["Bi", "4c", 0, 0.4217, 0.25], ["O", "8e", 0.268, 0, 0], ["Br", "4c", 0, 0.7555, 0.25]], "relaxed_in": "r²SCAN", "starting_structure": "a measured one from the Crystallography Open Database", "slab": {"atoms": 90, "thickness_A": 18.3, "surface_cell": {"a": 8.11, "b": 12.93, "gamma": 90.0}}}, "ground_state": {"method": "r²SCAN", "program": "dft", "energy_above_hull_meV_per_atom": 0, "magnetic_order": "none"}, "notes_on_the_results": {"notes": ["The surface stress isn't converged with thickness: a thinner slab gives 0.5 N/m.", "The values leave out spin–orbit coupling, which takes the crystal's gap from 3.67 to 3.44 eV, and can move both band edges.", "The remaining notes are on the crystal's structure and ground state.", "Without spin–orbit coupling, a wide gap in r²SCAN of an oxide of Bi is typically within about 10% of the measured edge of absorption."]}, "run_times": {"this_property": ["The learned potential PET-OMat, first guess at the structure, which DFT may not use (10 atoms): 11 s on 4 vCPUs (AMD EPYC).", "The learned potential PET-OMat, screening and relaxations of candidate slabs, 3 runs (at most 128 atoms): from 35 s (1 face) to 4.0 min (13 faces) on 16 vCPUs, summing to 6.4 min.", "r²SCAN relaxation in a fixed cell, 6 runs (cell with vacuum): from 11 s (20 atoms, 9 k-points, 5 steps) to 62 s (90 atoms, 4 k-points, 7 steps) on 16 vCPUs (AMD EPYC), summing to 2.8 min.", "r²SCAN single point, 9 runs: from 12 s (20 atoms, 9 k-points, cell with vacuum) to 55 s (30 atoms, 8 k-points, cell with vacuum) on 4 vCPUs (Intel Xeon), summing to 4.1 min.", "r²SCAN single point, 3 runs (cell with vacuum): from 26 s (50 atoms, 8 k-points) to 43 s (90 atoms, 6 k-points) on 16 vCPUs (AMD EPYC), summing to 97 s.", "r²SCAN single point with band energies, 3 runs (cell with vacuum): from 31 s (30 atoms, 16 k-points, bands at 28 k-points) to 1.8 min (90 atoms, 6 k-points, bands at 14 k-points) on 16 vCPUs (AMD EPYC), summing to 3.1 min.", "r²SCAN single point with band energies (10 atoms, 36 k-points, bands at 1 k-point): 11 s on 4 vCPUs (Intel Xeon).", "HSE06 single point with band energies (10 atoms, 36 k-points, bands at 2 k-points): 13 s on 16 vCPUs (AMD EPYC).", "HSE06 single point, 3 runs (cell with vacuum): from 21 s (20 atoms, 9 k-points) to 64 s (60 atoms, 2 k-points) on 16 vCPUs (AMD EPYC), summing to 2.2 min.", "Together these used 4.7 vCPU-hours.", "These runs were for 3 cuts of its faces together."]}}